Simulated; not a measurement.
{"formula": "SrCrF6", "space_group": "R-3", "property": "magnetic ground state among collinear orders", "method": {"name": "r²SCAN+U (U = 1 eV on Cr)", "program": "dft", "known_error": "On oxides and halides with a U in our tests, it told rightly whether a magnet has a net moment or is an antiferromagnet in 158 of 184, missed measured ordered moments by 0.3 μB on average, and gave an order to 10 of 11 that really have none. Its competing phases and elements may have used any of our builds. Put on one zero, their energies agreed within 0.13 meV per atom in nine of ten, but about one magnetic run in fifty ended in another state."}, "notes": ["The moments are spins alone, and a site's is that within a sphere whose radius is about 0.4 of its atom's shortest bond.", "In our tests on five chlorides and bromides, the gap in r²SCAN with a U was up to 1.5 eV too narrow. We have tested no fluoride, whose gap may be several eV too narrow."], "caution": "Some of these results are doubtful; see the notes after them.", "structure": {"cell": {"a": 5.292, "c": 14.748}, "sites": [["Sr", "3a", 0, 0, 0], ["Cr", "3b", 0, 0, 0.5], ["F", "18f", 0.0227, 0.291, 0.4278]], "relaxed_in": "r²SCAN+U (U = 1 eV on Cr)", "starting_structure": "a calculated one from the Open Quantum Materials Database"}, "values": {"magnetic_order": "ferromagnetic", "kind_of_order_is_decided_in_this_method": false, "net_moment_μB_per_formula_unit": 2.0, "magnetisation_T": 0.2, "site_moments_μB": {"Cr": 1.63}, "list_of_orders": [{"order": "parallel spins", "energy_meV_per_magnetic_atom": 0}, {"order": "spins opposed in none of the Cr–Cr pairs at 5.29 Å and all at 5.79 Å", "energy_meV_per_magnetic_atom": 0.3}, {"order": "spins opposed in 2/3 of the Cr–Cr pairs at 5.29 Å and 1/3 at 5.79 Å", "energy_meV_per_magnetic_atom": 0.4}, {"order": "spins opposed in 2/3 of the Cr–Cr pairs at 5.29 Å and 2/3 at 5.79 Å", "energy_meV_per_magnetic_atom": 0.5}]}, "ground_state": {"method": "r²SCAN+U", "program": "dft", "energy_above_hull_meV_per_atom": 31}, "notes_on_the_results": {"notes": ["By their coarse meshes of k-points, the list's energies can be several meV off.", "The lowest orders that were compared lie within 1 meV per magnetic atom of each other, so in this method the crystal would order only below about 10 K, if at all, unless other pairs of spins couple more strongly.", "The crystal's relaxation began in space group P-1 with 8 atoms in the primitive cell, and ended within 0.03 Å of the higher symmetry of space group R-3.", "The crystal lies 31 meV per atom above another structure of this formula, one from the Materials Project in space group C2/m.", "The magnetic order is undecided, since the lowest states are too close to rank with confidence. One of them has opposed spins and no net moment, and the values are for another.", "This is the lowest state found from nine collinear starts. The list's distances and energies, per Cr, are from rougher runs with fewer k-points, on the structure relaxed from parallel spins. With the two compared states relaxed and with the full k-points, the best other state lies 0.5 meV per Cr higher. The gap depends on the order: in r²SCAN+U and on the same k-points, another state, with opposed spins and no net moment, has a gap that is 0.09 eV wider. The list leaves out the state without moments, which lies at +2092.", "The electrons with a U may settle in several states, and this is the lowest that a search found in this cell."]}}